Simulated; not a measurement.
{"formula": "ZnGa2O4", "space_group": "Fd-3m", "property": "the optical frequencies, with the atoms that move in each", "method": {"name": "lattice dynamics at Γ, starting from the crystal as relaxed in LAK", "program": "VASP 6.6.1", "run_in": "LAK", "as_run": ["VASP calculated the vibrations at Γ from displacements in LAK, for the relaxed crystal."], "in_general": "The harmonic frequencies at the zone centre of the primitive cell are calculated in the ground state's own method and magnetic order, for a metal or an insulator. They leave out the longitudinal shift, anharmonicity and the rest of the zone, so they can't show that a crystal is stable. Against 15 or more crystals' measurements, r²SCAN's and HSE06's highest frequency was typically 2 or 3% off, more if soft. Our DFT code gives the force constants, or VASP the forces on displaced atoms, from which our own scripts take them. The scripts impose the crystal's symmetry and the acoustic sum rule, and find the modes."}, "notes": ["VASP calculated the vibrations at Γ from displacements in LAK, for the relaxed crystal."], "values": {"lowest_optical_vibration_at_Γ_in_cm⁻¹": 134, "highest_vibration_at_Γ_without_the_longitudinal_shift_in_cm⁻¹": 701}, "structure": {"origin_choice": 2, "cell": {"a": 8.415}, "sites": [["Zn", "8a", 0.125, 0.125, 0.125], ["Ga", "16d", 0.5, 0.5, 0.5], ["O", "32e", 0.262, 0.262, 0.262]], "relaxed_in": "LAK", "starting_structure": "a calculated one from the Materials Project"}, "notes_on_the_results": {"notes": ["Optical vibrations at Γ in cm⁻¹, each with the element that has the largest share of its kinetic energy: 134 (×3, 95% Ga), 175 (×3, 55% Zn), 184 (×3, 95% Zn), 217 (×2, 100% Ga), 324 (×3, 100% O), 326 (×3, 69% Ga), 363 (×2, 100% O), 391 (×3, 65% O), 401 (99% Ga), 416 (×3, 95% O), 454 (×3, 95% O), 547 (×3, 92% O), 549 (×2, 100% O), 601 (×3, 100% O), 687 (99% O), 701 (100% O). In a polar crystal these are the transverse frequencies.", "Each element's frequency in cm⁻¹, if one of its atoms moved in every primitive cell, all in step, with the other atoms held, as a root mean square over sites and directions: Zn 207, Ga 260 and O 478. The root mean square of all the frequencies at Γ, with the three acoustic ones as zero, is 395 cm⁻¹."]}, "run_times": {"this_calculation": ["VASP, LAK forces in one displaced cell for Γ phonons, 6 runs (14 atoms, 4×4×4 k-mesh): 90 s to 3.9 min each on 16 vCPUs (AMD EPYC), summing to 16 min."]}}